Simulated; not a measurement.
{"formula": "KUO3", "space_group": "Pm-3m", "property": "electronic permittivity and Born charges", "method": {"name": "HSE06 perturbation theory, with the ions held, on the structure from r²SCAN+U (U = 1 eV on uranium), in its magnetic order", "program": "dft", "known_error": "In our tests of HSE06 on 15 magnetic insulators, beside four in which it gave no value or didn't finish, the electronic permittivity was typically 6% from the measured one, and no crystal's mean error was much over 10%, except in two compounds of Eu, whose values were 20 and 51% too high."}, "notes": ["The indices and the reflectance, at normal incidence, hold well below the gap and above the vibrations, and the polarisability is by Clausius and Mossotti's relation.", "Tensors have x along a and y in the plane of a and b, and a Born tensor is that of the atom at its site's listed position, with a row for each direction of the field.", "The structure's stability wasn't tested in HSE06.", "The values leave out spin–orbit coupling.", "The remaining notes are on the crystal's structure and ground state.", "The ground state's moments on uranium are the spins alone, without the orbital moments that spin–orbit coupling brings. The real moments on uranium, and their order, may be quite different, or they may vanish.", "In our tests on UO₂, CeO₂ and CeF₃, the gap in r²SCAN+U was about 1 to 3 eV too narrow (against the measured gaps in Chen and Kaltsoyannis, J. Phys. Chem. C 126, 11426, 2022; Lukens et al., Chemical Science, 2023; and Itoh et al., Journal of Luminescence, 2009).", "With spin–orbit coupling a gap in r²SCAN+U is usually too narrow, so it needn't be nearer the real one than the gap without.", "r²SCAN+U can choose the wrong magnetic order, or give one to a crystal that really has none."], "values": {"electronic_permittivity": 4.12, "refractive_index": 2.03, "principal_refractive_indices": [2.029, 2.029, 2.029], "birefringence": 0.0, "reflectance_below_the_gap": 0.115, "electronic_polarisability_Å3_per_formula_unit": 9.72, "electronic_permittivity_tensor": [[4.12, 0, 0], [0, 4.12, 0], [0, 0, 4.12]], "born_charges_e": [{"site": "K", "mean": 1.19}, {"site": "U", "mean": 6.9}, {"site": "O", "mean": -2.7, "tensor": [[-5.95, 0, 0], [0, -1.07, 0], [0, 0, -1.07]]}]}, "structure": {"cell": {"a": 4.308}, "sites": [["K", "1a", 0, 0, 0], ["U", "1b", 0.5, 0.5, 0.5], ["O", "3c", 0, 0.5, 0.5]], "relaxed_in": "r²SCAN+U (U = 1 eV on uranium)", "starting_structure": "a calculated one from the Materials Project"}, "ground_state": {"method": "r²SCAN+U", "program": "dft", "energy_above_hull_meV_per_atom": 0, "magnetic_order": "antiferromagnetic"}, "run_times": {"this_property": ["HSE06 single point (10 atoms, 3×3×3 k-mesh, spin-polarised): 29 s on 16 vCPUs (AMD EPYC).", "HSE06 DFPT permittivity and Born charges with their ground state (10 atoms, 3×3×3 k-mesh, spin-polarised): 92 s on 16 vCPUs (AMD EPYC).", "Together these used 32 vCPU-minutes."]}}